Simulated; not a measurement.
{"formula": "BiTeI", "space_group": "P3m1", "property": "the optical frequencies, with the atoms that move in each", "method": {"name": "lattice dynamics at Γ, starting from the crystal as relaxed in vdW-DF3-opt2", "program": "VASP 6.6.1", "run_in": "vdW-DF3-opt2", "as_run": ["VASP calculated the vibrations at Γ from displacements in vdW-DF3-opt2, for the relaxed crystal."], "in_general": "The harmonic frequencies at the zone centre of the primitive cell are calculated in the ground state's own method and magnetic order, for a metal or an insulator. They leave out the longitudinal shift, anharmonicity and the rest of the zone, so they can't show that a crystal is stable. Against 15 or more crystals' measurements, r²SCAN's and HSE06's highest frequency was typically 2 or 3% off, more if soft. Our DFT code gives the force constants, or VASP the forces on displaced atoms, from which our own scripts take them. The scripts impose the crystal's symmetry and the acoustic sum rule, and find the modes.", "caveats": ["It is sometimes given in P3, a subgroup of this structure's P3m1."]}, "notes": ["VASP calculated the vibrations at Γ from displacements in vdW-DF3-opt2, for the relaxed crystal."], "values": {"lowest_optical_vibration_at_Γ_in_cm⁻¹": 62, "highest_vibration_at_Γ_without_the_longitudinal_shift_in_cm⁻¹": 148}, "structure": {"cell": {"a": 4.368, "c": 6.875}, "sites": [["Bi", "1a", 0, 0, 0], ["Te", "1b", "1/3", "2/3", 0.2502], ["I", "1c", "2/3", "1/3", 0.6923]], "relaxed_in": "vdW-DF3-opt2", "starting_structure": "a calculated one from the Materials Project"}, "notes_on_the_results": {"notes": ["Optical vibrations at Γ in cm⁻¹, each with the element that has the largest share of its kinetic energy: 62 (×2, 67% I), 95 (71% I), 106 (×2, 72% Te), 148 (53% Te). In a polar crystal these are the transverse frequencies.", "Each element's frequency in cm⁻¹, if one of its atoms moved in every primitive cell, all in step, with the other atoms held, as a root mean square over sites and directions: Bi 78, Te 99 and I 66. The root mean square of all the frequencies at Γ, with the three acoustic ones as zero, is 82 cm⁻¹."]}, "run_times": {"this_calculation": ["VASP, vdW-DF3-opt2 forces in one displaced cell for Γ phonons, 6 runs (3 atoms, 240 k-points): 44 s to 3.7 min each on 16 vCPUs, summing to 7.9 min."]}}